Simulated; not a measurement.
{"formula": "Na3BO3", "space_group": "P2_1/c", "property": "lattice thermal conductivity", "of": {"temperature_K": 600}, "method": {"name": "the phonons' Boltzmann equation with three-phonon, four-phonon and isotope scattering, and wave-like tunnelling between branches, on forces from r²SCAN", "program": "The DFT code, phono3py 4.13 and FourPhonon 1.3, with our own scripts for the force constants", "known_error": "In our tests near 300 K, some in PBEsol, crystals that were too anharmonic for this method or had imaginary modes came out at 0.3 to 4 times the measured value."}, "notes": ["An element's sites are numbered in the order in which the structure lists them.", "Wavevectors q are in the reciprocal axes of the conventional cell.", "The remaining notes are on the crystal's structure and ground state.", "The gap in r²SCAN is typically 20 to 30% too narrow, by our tests."], "caution": "Some of these results are doubtful; see the notes after them.", "values": {"conductivity_W_per_m_K": null}, "structure": {"cell": {"a": 5.661, "b": 7.408, "c": 9.535, "beta": 123.45}, "sites": [["Na", "4e", 0.0471, 0.1503, 0.4292], ["Na", "4e", 0.2073, 0.5266, 0.4543], ["Na", "4e", 0.4019, 0.2197, 0.2763], ["B", "4e", 0.2795, 0.6608, 0.8461], ["O", "4e", 0.0589, 0.6484, 0.8702], ["O", "4e", 0.2521, 0.5828, 0.7058], ["O", "4e", 0.4853, 0.2331, 0.0473]], "relaxed_in": "r²SCAN", "starting_structure": "a measured one from the Crystallography Open Database"}, "ground_state": {"method": "r²SCAN", "program": "dft", "energy_above_hull_meV_per_atom": 0, "magnetic_order": "none"}, "notes_on_the_results": {"notes": ["The conductivity isn't settled, since at 600 K the calculated widths of its phonons are on average 10.0% of their frequencies, and we trust this perturbation theory only up to 8%. Without four-phonon scattering, whose calculated rates are unsure once they are so high, the mean width would be 5.5%. The fitted force constants give no imaginary phonon.", "The solution itself came to 1.27 W/(m K), as a mean over directions. That and the figures below may be far off, and count as no values. In our tests, crystals that were too anharmonic mostly came out at 0.4 to 0.9 times their measured conductivities, but CuI at 4 times. The force constants were fitted to the forces in 70 randomly displaced supercells, with Born charges found by perturbation theory with r²SCAN.", "By direction, the solution came to 1.40 W/(m K) along a, 1.17 along b and 1.35 along c, and its principal values are 1.17, 1.24 and 1.41. The lowest lies along b.", "The heat capacity is 3.11 MJ/(m³ K). In displacements as large as classical thermal motion's, the cubic forces are 23% of the harmonic ones. The strongest bonds set that figure, which says little of a loosely held atom. Over all the modes, most of which carry little heat, the phonons' widths are on average 10.0% of their frequencies, and would be 5.5% without four-phonon scattering. Four-phonon collisions make 32% of the scattering of those that carry the heat.", "Half of the heat is carried by phonons below 62 cm⁻¹, and nine tenths below 225, in a spectrum that reaches 1309 and whose widest gap runs from 909 to 1196. Half is carried by free paths of over 2.8 nm, in modes that hold 0.64% of the heat capacity. Half is carried by phonons that are faster than 2.8 km/s, and half by those that live longer than 0.90 ps. These medians follow whichever modes still carry the heat, so more scattering can raise them.", "By frequency, in steps of 50 cm⁻¹ from zero, the shares of the heat are 39, 28, 11, 8, 6, 3 and 3%, with 2% above 350. By branch, counted from the lowest at each wavevector, the first 6 carry 23, 24, 14, 2, 3 and 2%, and the other 78 together 32%.", "These are the 8 modes with the largest shares of the heat on this mesh of 175 wavevectors, each with its number of equivalent wavevectors, its frequency, speed and lifetime, and their joint share: branch 3 at q = (0, 0, 1/5), ×2, 46 cm⁻¹, 5.1 km/s, 2.9 ps, 4.0%; branch 2 at q = (0, 1/5, 0), ×2, 30 cm⁻¹, 3.1 km/s, 5.4 ps, 3.2%; branch 3 at q = (1/7, 0, 0), ×2, 63 cm⁻¹, 6.1 km/s, 1.5 ps, 3.1%; branch 1 at q = (1/7, 0, −1/5), ×2, 25 cm⁻¹, 2.8 km/s, 7.0 ps, 3.1%; branch 2 at q = (1/7, 0, 0), ×2, 35 cm⁻¹, 3.5 km/s, 4.6 ps, 3.0%; branch 2 at q = (0, 0, 1/5), ×2, 28 cm⁻¹, 3.4 km/s, 4.9 ps, 3.0%; branch 1 at q = (0, 1/5, 0), ×2, 28 cm⁻¹, 2.9 km/s, 5.4 ps, 2.8%; branch 2 at q = (0, 1/5, 1/5), ×4, 41 cm⁻¹, 3.4 km/s, 2.0 ps, 2.2%. The modes nearest Γ also stand for the longer waves that the mesh misses, so their shares, and those of the lowest frequencies, depend on the mesh. The four-phonon rates are sampled at random, so the lifetime and share of a mode that is scattered mostly that way can be far off.", "It would be 21% higher without four-phonon scattering, the same with one isotope of each element, and the same by relaxation times, which treat every collision as resisting the flow. Tunnelling between modes gives 64% of it, or 0.81 W/(m K), which is left out of the shares of the heat above. Our own correction for the longest sound waves, which phono3py's mesh samples poorly, gives 7% of the conductivity. In grains of 100 nm, whose walls scatter every phonon, it is 1.24 W/(m K), or 98% as much. That includes 0.81 W/(m K) of tunnelling, which was calculated again with the walls' scattering added to the modes' widths. Of the heat in those grains, tunnelling aside, half is carried below 63 cm⁻¹ and nine tenths below 229, and the lowest three branches carry 59%. With tunnelling, the conductivity within such a grain is 1.36 W/(m K) along a, 1.14 along b and 1.31 along c. Tunnelling isn't calculated again for the mean values without four-phonon scattering and with one isotope of each element, but is held at 0.81 W/(m K).", "By the fitted force constants, the lowest optical mode at Γ is 68 cm⁻¹, with 48% of its kinetic energy on Na (22% on Na1 and 20% on Na2) and 46% on O (28% on O1 and 14% on O2); and the lowest mode of the waves that double the cell, at q = (0, 1/2, 0), is 58 cm⁻¹, moving the atoms mostly along c, with 53% of its kinetic energy on Na (26% on Na1 and 16% on Na3) and 40% on O (19% on O1 and 15% on O2). A mode can be low because its atoms are heavy, so these shares needn't show which atom is held most loosely.", "At 600 K its phonons are strongly damped. Heat then also shifts their frequencies, which is left out, and can change the value by a third or more.", "A separate calculation of its harmonic spectrum, by frozen waves, found no imaginary mode at its own wavevectors."]}, "run_times": {"this_property": ["Drawing of randomly displaced supercells: 3 s on 4 vCPUs (AMD EPYC).", "r²SCAN single point, 74 runs: from 7 s (84 atoms, 4 k-points) to 31 s (140 atoms, 2×2×2 k-mesh) on 16 vCPUs, summing to 17 min.", "r²SCAN DFPT permittivity and Born charges with their ground state (28 atoms, 36 k-points, further k-points of its own for the field's response): 28 s on 16 vCPUs (Intel Xeon).", "phono3py and FourPhonon, phonon Boltzmann transport with three-phonon scattering and randomly sampled four-phonon processes, after a fit of force constants to given forces (28 atoms, 175 three-phonon q-points): 6.3 min on 16 vCPUs (AMD EPYC).", "Together these used 6.3 vCPU-hours."]}}